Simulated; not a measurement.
{"formula": "CsPt2Te3", "space_group": "R-3m", "property": "relaxed structure and formation energy", "method": {"name": "r²SCAN+rVV10", "program": "our DFT code"}, "notes": ["A learned potential took the relaxation's first steps, and DFT finished it. No distortion of lower symmetry was looked for, except any that an order of spins or orbitals brings, so the crystal may be unstable against one.", "The values with spin–orbit coupling rest on a further run, with no atom moved. All the others leave it out. In our tests on six compounds, our DFT code and VASP differed by 0.01 eV per atom on average in the coupling's effect on the formation energy.", "The hull is built from a list of measured and predicted phases of these elements, in the same method. Most of those were relaxed by a learned potential and then loosely by DFT, which in a few left the potential's cell as it was.", "In our tests the cohesive energies of 22 transition metals missed by 0.4 eV per atom on average, and a compound carries its elements' errors in proportion.", "A label such as Pt1 counts that element's sites, in the structure's order.", "The formation energy is relative to bcc Cs, fcc Pt and trigonal Te.", "Our list of phases has no other structure of this formula, so none was compared.", "Without spin–orbit coupling, a narrow gap in r²SCAN+rVV10 of a compound of Sb, Te, Hg or Tl can be too wide as well as too narrow.", "With spin–orbit coupling a gap in r²SCAN+rVV10 is usually too narrow, so it needn't be nearer the real one than the gap without."], "values": {"formation_energy_eV_per_atom": -0.682, "energy_above_hull_meV_per_atom": 0, "cohesive_energy_eV_per_atom": 4.1, "band_gap_eV": 0.76, "gap_is_direct": true, "least_direct_gap_eV": 0.76, "density_g_per_cm3": 7.72, "volume_Å3_per_atom": 32.46, "magnetic_order": "none", "formation_energy_with_spin_orbit_eV_per_atom": -0.646, "band_gap_with_spin_orbit_eV": 0.56, "least_direct_gap_with_spin_orbit_eV": 0.56, "dimensions_of_bonding": 3, "is_polar": false, "nearest_neighbours_Å": {"Pt–Te": 2.62, "Cs–Pt": 3.54}, "neighbours": {"Cs": "3 Pt at 3.54 Å and 9 Te (3 at 3.89 and 6 at 4.21 Å) [3 more Te at 4.59 Å]", "Pt1": "6 Te at 2.70 Å [PtTe₆ octahedron, angles 82 to 98°]", "Pt2": "4 Te at 2.62 Å and 2 Cs at 3.54 Å [PtTe₄ square, angles 85 to 95°]", "Te": "3 Pt (2 at 2.62 and 1 at 2.70 Å) and 3 Cs (1 at 3.89 and 2 at 4.21 Å)"}, "shortest_distances_of_other_pairs_Å": {"Pt–Pt": 3.98}, "lowest_mixture_of_other_formulas": [{"formula": "Pt2Te3", "space_group": "R-3m", "share_of_atoms": 0.417, "formation_energy_eV_per_atom": -0.415, "structure_is_from": "the Materials Project"}, {"formula": "Cs2Pt3Te4", "space_group": "Fmmm", "share_of_atoms": 0.375, "formation_energy_eV_per_atom": -0.72, "structure_is_by_analogy": true}, {"formula": "Cs2PtTe2", "space_group": "Immm", "share_of_atoms": 0.208, "formation_energy_eV_per_atom": -0.983, "structure_is_by_analogy": true}], "energy_above_that_mixture_meV_per_atom": -35}, "structure": {"cell": {"a": 7.957, "c": 21.312}, "sites": [["Cs", "6c", 0, 0, 0.2069], ["Pt", "3a", 0, 0, 0], ["Pt", "9e", 0.5, 0, 0], ["Te", "18h", 0.162, 0.838, 0.605]], "relaxed_in": "r²SCAN+rVV10", "before_relaxation": {"source": "a calculated one, made by putting other elements into a structure from the Materials Project or the Crystallography Open Database and relaxing it with the learned potential PET-OMat", "space_group": "R-3m", "cell": {"a": 8.146, "c": 21.993}, "sites": [["Cs", "6c", 0, 0, 0.2067], ["Pt", "3a", 0, 0, 0], ["Pt", "9e", 0.5, 0, 0], ["Te", "18h", 0.1616, 0.8384, 0.6091]]}}, "notes_on_the_results": {"notes": ["Through its 6 Te, Pt1 shares edges with 6 Pt. Through its 4 Te, Pt2 shares edges with 2 Pt, and corners with 4 Pt (Pt–Te–Pt 99°). That count leaves out Cs.", "No moments survive from a start with parallel spins.", "The band gap is direct, at the zone-boundary point k = (0, 0.5, 1). Here k is in the reciprocal axes of the conventional cell."], "on_the_method": {"known_error": "On compounds with a large volume per atom in our tests, it missed measured formation enthalpies by 0.06 eV per atom and volumes by 1.7% on average. Its competing phases and elements may have used any of our builds. Put on one zero, their energies agreed within 0.13 meV per atom in nine of ten, but about one magnetic run in fifty ended in another state."}}, "run_times": {"relaxation_and_ground_state": ["The learned potential PET-MAD, first guess at the structure, which DFT may not use (12 atoms): 16 s on 4 vCPUs (Intel Xeon).", "Our DFT code, r²SCAN+rVV10 single point, 3 runs (12 atoms): from 8 s (50 k-points) to 13 s (3×3×3 k-mesh, spin-polarised) on 4 vCPUs, summing to 31 s.", "Our DFT code, r²SCAN+rVV10 relaxation (12 atoms, 3×3×3 k-mesh, 5 steps): 14 s on 4 vCPUs (Intel Xeon 6975P-C).", "Our DFT code, r²SCAN+rVV10 single point with band energies, 2 runs (12 atoms, 4×4×4 k-mesh): 22 s (bands at 11 k-points) and 29 s (bands at 62 k-points) on 4 vCPUs (Intel Xeon).", "Our DFT code, r²SCAN+rVV10 single point with band energies (12 atoms, 4×4×4 k-mesh, bands at 26 k-points): 12 s on 16 vCPUs (AMD EPYC).", "Our DFT code, r²SCAN+rVV10+SOC single point with band energies (12 atoms, 50 k-points, bands at 11 k-points): 4 s on one H100 GPU.", "Our DFT code, r²SCAN+rVV10+SOC single point with band energies (12 atoms, 50 k-points, with a search for the band edges over many further k-points): 19 s on 16 vCPUs (AMD EPYC).", "Together these used 16 vCPU-minutes and 4 s of an H100."]}}